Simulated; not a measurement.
{"material": "P2₁ HfZrO₄(001) on Im-3m Fe(110)", "what": "A dielectric film's permittivity, and the inverse capacitance of its ideal interface, calculated in r²SCAN+rVV10", "check_against_measurements": "The interface capacitance from this method failed its check against measurements, so it is only an ideal, abrupt interface's and shouldn't be taken for a real device's. On six measured capacitors it did worse than guessing, being about 60 m²/F too low for two of amorphous Al₂O₃, for which sapphire stood in, and from 7 too low to 9 too high for the others. The permittivities were far better than guessing, but also missed the bars that were set beforehand: the static one through a few crystals with soft modes, and the electronic one narrowly.", "cell": {"method": "Both lattices are from r²SCAN+rVV10 in VASP, and the electrode is strained to fit the film. This is the pair's smallest fit, whose faces needn't be those that would grow. The learned potential PET-MAD, with D3's dispersion, relaxed 32 placings and chose the endings and how the two lie. The potential has no spin, so it held the electrode rigid, with stand-ins for any Fe or Co. r²SCAN+rVV10 in our DFT code then relaxed the stack to 0.01 eV/Å, within any symmetry that it nearly had, and with the electrode's last 3 Å held where that potential left it. In DFT the electrode started as a ferromagnet. It wasn't searched for unstable modes, and nothing tests whether the two would react.", "film": {"bulk_lattice_lengths_A": [5.039, 5.06, 5.247], "atoms": 120, "thickness_between_outer_atoms_A": 25.9, "plane_at_the_interface_before_relaxing": "2 O"}, "electrode": {"bulk_lattice_lengths_A": [2.855, 2.855, 2.855], "atoms": 45, "thickness_between_outer_atoms_A": 8.3, "plane_at_the_interface_before_relaxing": "9 Fe", "strain_in_the_plane": "+2.1% and −3.7%"}, "shortest_distance_across": "1.97 Å, from the electrode's Fe to the film's O"}, "warnings": ["The film is one ordered cell that stands in for an alloy, and its face is named on that cell's axes."], "definitions": "The permittivity is along the film's normal. For a film of thickness t, 1/C per area is t/(ε ε₀) plus this one interface's inverse capacitance, and a capacitor's other interface adds its own. t counts from where the film would begin if all its atoms had the density of its middle, and each Å by which that plane is moved into the film adds 11.29/ε m²/F. A negative value only means that the film acts thinner than t. The added oxide thickness is the same quantity in Å of SiO₂. The electrode's imperfect screening is included. A small part of that, the Fermi level's rise within its bands, was worked out from its levels outside the program. Here t counts from 1.13 Å above the electrode's highest atom. Our DFT code's own output counts t from the input's dielectric_boundary, midway between the two sides, and lacks that small part, so it prints another value.", "with_relaxed_ions": {"method": "r²SCAN+rVV10, with electrons drawn in by a charged sheet over the film. The ions relax in its field, at 0 K, with the film free along its normal and in shear but clamped in its plane. Constant forces cancel those that the first relaxation left.", "program": "our DFT code", "no_value": "It ran out of memory."}, "with_frozen_ions": {"method": "r²SCAN+rVV10, on 4×4 k-points with 0.15 eV of Gaussian smearing. A charged sheet over the film draws in 3×10¹² electrons per cm², and the values come from a straight line through the potential's change in the film. The ions are frozen.", "program": "Our DFT code (PAW, 500 eV)", "known_error": "The permittivity was 5% too high on average, against 36 measured crystals. This inverse capacitance wasn't compared with measurements. A k-mesh twice as fine moved it by up to 0.3 m²/F on ten electrodes. VASP repeated it within 0.5 on five of the six stacks that had a value in both codes.", "moment_of_the_cell_bohr_magnetons": 119.7, "errors_from_the_lines_bend_and_any_leak_alone": {"permittivity": 0.02, "inverse_capacitance_m2_per_F": 0.1}, "electronic_permittivity": 4.79, "inverse_interface_capacitance_m2_per_F": -1.0, "added_oxide_thickness_A": -0.4}, "bulk_crystal": {"method": "The dielectric response of the film's bulk crystal in r²SCAN+rVV10, along the film's normal, at 0 K and in a fixed cell", "program": "our DFT code", "known_error": "Against measurements, the electronic value was 5% too high on average (41 crystals). The static one was a median of 5% off (43), but up to 60% too high where a mode is soft, and over three times too high in rutile.", "pressure_at_this_lattice_GPa": 0.3, "static_permittivity": 19.9, "electronic_permittivity": 4.82}, "structure": {"about": "As relaxed above. The first 120 atoms are the film's.", "cell_in_the_plane_A": [[5.039, 5.06], [-5.039, 5.06]], "symbols": "O O Hf Hf O O O O Zr Zr O O O O Hf Hf O O O O Zr Zr O O O O Hf Hf O O O O Zr Zr O O O O Hf Hf O O O O Zr Zr O O O O Hf Hf O O O O Zr Zr O O O O Hf Hf O O O O Zr Zr O O O O Hf Hf O O O O Zr Zr O O O O Hf Hf O O O O Zr Zr O O O O Hf Hf O O O O Zr Zr O O O O Hf Hf O O O O Zr Zr O O Fe Fe Fe Fe Fe Fe Fe Fe Fe Fe Fe Fe Fe Fe Fe Fe Fe Fe Fe Fe Fe Fe Fe Fe Fe Fe Fe Fe Fe Fe Fe Fe Fe Fe Fe Fe Fe Fe Fe Fe Fe Fe Fe Fe Fe", "positions_A": "0.07 6.16 41.46; 2.56 3.79 41.27; 1.27 2.38 40.54; 3.87 4.98 40.36; -2.28 6.51 39.66; 0.17 3.66 39.44; 0.16 1.15 38.87; 2.85 4.10 38.55; -1.14 7.47 37.92; 1.26 4.96 37.65; -2.78 6.70 37.03; -0.08 8.74 36.64; -0.12 6.22 36.29; 2.28 4.17 35.87; 1.24 2.41 35.30; 3.92 4.96 34.98; -2.14 6.73 34.42; 0.24 3.69 33.96; 0.24 1.16 33.71; 2.93 4.24 33.21; -1.12 7.47 32.66; 1.24 4.95 32.34; -2.82 6.78 31.79; -0.12 8.75 31.29; -0.14 6.22 31.08; 2.25 4.23 30.57; 1.23 2.42 30.04; 3.93 4.95 29.71; -2.12 6.76 29.18; 0.26 3.69 28.67; 0.25 1.16 28.47; 2.95 4.26 27.95; -1.12 7.48 27.41; 1.24 4.95 27.08; -2.82 6.78 26.55; -0.13 8.75 26.02; -0.13 6.22 25.82; 2.25 4.23 25.32; 1.24 2.42 24.78; 3.93 4.95 24.45; -2.12 6.76 23.92; 0.26 3.69 23.43; 0.25 1.16 23.19; 2.94 4.23 22.70; -1.12 7.48 22.14; 1.26 4.95 21.83; -2.80 6.75 21.27; -0.11 8.75 20.79; -0.11 6.22 20.52; 2.29 4.19 20.06; 1.23 2.44 19.51; 3.93 4.96 19.17; -2.19 6.70 18.61; 0.22 3.72 18.30; 0.19 1.18 17.85; 3.02 4.18 17.38; -1.15 7.48 16.82; 1.44 5.12 16.65; -2.74 6.57 15.97; 0.15 8.53 15.53; 0.07 1.10 41.46; -2.48 3.79 41.27; 1.27 7.44 40.54; -1.17 4.98 40.35; 2.76 6.51 39.66; 0.17 8.72 39.44; 0.16 6.21 38.87; -2.19 4.10 38.55; -1.14 2.41 37.92; -3.78 4.96 37.65; 2.26 6.70 37.03; -0.08 3.68 36.64; -0.12 1.16 36.29; -2.75 4.17 35.87; 1.24 7.48 35.30; -1.12 4.96 34.98; 2.90 6.73 34.42; 0.24 8.75 33.96; 0.24 6.22 33.71; -2.11 4.24 33.21; -1.12 2.41 32.66; -3.80 4.95 32.34; 2.22 6.78 31.79; -0.12 3.69 31.29; -0.14 1.16 31.08; -2.79 4.23 30.57; 1.23 7.48 30.04; -1.11 4.95 29.71; 2.92 6.76 29.18; 0.26 8.75 28.67; 0.25 6.22 28.47; -2.09 4.26 27.95; -1.12 2.42 27.41; -3.80 4.95 27.08; 2.22 6.79 26.54; -0.12 3.69 26.03; -0.13 1.16 25.82; -2.79 4.23 25.32; 1.23 7.48 24.78; -1.11 4.95 24.45; 2.91 6.75 23.91; 0.26 8.75 23.42; 0.25 6.22 23.19; -2.11 4.24 22.70; -1.11 2.42 22.15; -3.79 4.94 21.82; 2.26 6.75 21.23; -0.10 3.70 20.83; -0.14 1.17 20.51; -2.76 4.16 20.06; 1.24 7.48 19.50; -1.13 4.97 19.20; 2.76 6.61 18.46; 0.25 8.76 18.21; 0.18 6.24 17.84; -2.10 4.19 17.41; -1.04 2.56 16.80; -3.80 4.94 16.63; 2.53 6.67 15.63; 0.44 3.56 15.83; -2.04 5.92 6.00; -2.32 4.51 8.04; -2.05 5.92 10.07; -2.31 4.52 12.10; -2.08 5.87 14.21; -4.28 4.80 6.00; 0.48 8.45 8.04; -4.28 4.81 10.06; 0.47 8.43 12.05; -4.31 4.73 14.00; -0.36 4.23 6.00; -0.64 2.83 8.04; -0.36 4.23 10.08; -0.63 2.83 12.10; -0.31 4.28 14.16; -2.60 3.11 6.00; 2.16 6.76 8.04; -2.60 3.12 10.06; 2.16 6.78 12.05; -2.55 3.11 14.11; 0.20 7.04 6.00; -0.08 5.64 8.04; 0.19 7.03 10.06; -0.09 5.64 12.10; 0.14 7.02 14.12; 1.32 2.55 6.00; 1.04 1.14 8.04; 1.31 2.54 10.08; 1.05 1.16 12.11; 1.31 2.51 14.28; -0.92 1.42 6.00; 3.84 5.08 8.04; -0.92 1.43 10.06; 3.84 5.08 12.04; -0.91 1.36 14.07; 1.88 5.36 6.00; 1.60 3.95 8.04; 1.88 5.35 10.05; 1.58 3.93 12.11; 1.92 5.44 14.00; 3.56 3.67 6.00; -1.76 7.33 8.04; 3.55 3.66 10.05; -1.78 7.31 12.10; 3.54 3.73 14.01"}, "run_times": ["structure search with the learned potential PET-MAD and D3 (165 atoms): 299 s on 16 vCPUs (AMD EPYC).", "r²SCAN+rVV10 relaxation of the stack in our DFT code (165 atoms): 2,934 s on 32 vCPUs (AMD EPYC).", "r²SCAN+rVV10 gating of the stack with frozen ions in our DFT code (165 atoms): 1,688 s on 60 vCPUs (Intel Xeon).", "r²SCAN+rVV10 gating of the stack in our DFT code, with no result: 4,006 s on 60 vCPUs (Intel Xeon).", "r²SCAN+rVV10 dielectric response of the bulk crystal in our DFT code (12 atoms): 72 s on 16 vCPUs (AMD EPYC)."]}